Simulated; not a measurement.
{"formula": "Ba3Zn3(TeO6)(PO4)2", "space_group": "P321", "property": "spin–orbit splittings at the band edges", "method": {"name": "r²SCAN with spin–orbit coupling", "program": "dft", "known_error": "In our tests on 11 semiconductors with no atom heavier than tellurium, r²SCAN's split-off energies were typically 5% under the measured ones (in Carrier and Wei, arXiv:cond-mat/0403409), while its gaps are usually too narrow, and its spin splittings have had only one test against measurement (Sakano et al., arXiv:1205.3005)."}, "notes": ["The bands, and so the gap, were made self-consistent with spin–orbit coupling, with no atom moved.", "The remaining notes are on the crystal's structure and ground state.", "The gap in r²SCAN is typically 20 to 30% too narrow, by our tests."], "structure": {"cell": {"a": 8.485, "c": 5.296}, "sites": [["Ba", "3e", 0.438, 0, 0], ["Zn", "3f", 0.7656, 0, 0.5], ["P", "2d", "1/3", "2/3", 0.5351], ["Te", "1a", 0, 0, 0], ["O", "2d", "1/3", "2/3", 0.2464], ["O", "6g", 0.0983, 0.2164, 0.207], ["O", "6g", 0.188, 0.7072, 0.645]], "relaxed_in": "r²SCAN", "starting_structure": "a measured one from the Crystallography Open Database"}, "values": {"r²SCAN_gap_without_the_coupling_eV": 3.74, "r²SCAN_gap_with_the_coupling_eV": 3.74, "valence_top_at": "H", "conduction_bottom_at": "Γ", "valence_spin_splitting_meV": 0, "conduction_spin_splitting_meV": 0, "conduction_spin_splitting_coefficient_α_eV_Å": "under 0.05"}, "ground_state": {"method": "r²SCAN", "program": "dft", "energy_above_hull_meV_per_atom": 0, "magnetic_order": "none"}, "notes_on_the_results": {"notes": ["Without the coupling, neither edge is a threefold level that lies clear of the other bands, so no split-off energy is given.", "Spins at the valence edge: the band's two branches lie within 1 meV of each other. The edge is a valley away from the k-points at which time reversal makes them meet, so it has no linear coefficient.", "Spins at the conduction edge: the band's two branches lie within 1 meV of each other. Near Γ they have no splitting that is linear in k, or one with a coefficient under 0.05 eV Å."]}, "run_times": {"this_property": ["r²SCAN+SOC single point with band energies (23 atoms, 36 k-points, with a search for the band edges over many further k-points): 4.8 min on 16 vCPUs (AMD EPYC)."]}}